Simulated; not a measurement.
{"formula": "K2PrBr5", "space_group": "Pnma", "property": "refractive index and optical absorption", "method": {"name": "r²SCAN+rVV10 by independent particles, moved to HSE06's gap, without excitons, local fields, phonons or spin–orbit coupling", "program": "our DFT code"}, "notes": ["The 4f electrons of Pr are held in the core, so every transition from or to them is missing, and the real crystal can absorb light below these onsets.", "The onsets rest on HSE06's gap, which is too narrow in such halides, and leave out excitons, which lower a real edge and so take back part of that error. In our tests on five, that gap lay from 1.5 eV under the measured edge of absorption to 0.3 above it.", "Coordinates of k are in the reciprocal axes of the conventional cell.", "The remaining notes are on the crystal's structure and ground state.", "Pr is calculated as trivalent, with its 4f electrons held in the core, so their moment and levels are left out. Its PAW file is pslibrary's, regenerated with an added f projector that was set by agreement with VASP.", "The gap in r²SCAN+rVV10 is usually too narrow, but the 4f levels that are left out, above all Pr's and Tb's, can really lie inside a wide gap, and make the real one narrower still."], "structure": {"cell": {"a": 13.174, "b": 9.166, "c": 8.355}, "sites": [["K", "8d", 0.172, 0.0054, 0.0572], ["Pr", "4c", 0.0074, 0.25, 0.5816], ["Br", "4c", 0.0053, 0.25, 0.9378], ["Br", "4c", 0.1855, 0.25, 0.3684], ["Br", "4c", 0.2886, 0.25, 0.8345], ["Br", "8d", 0.0787, 0.5464, 0.6721]], "relaxed_in": "r²SCAN+rVV10", "starting_structure": "a calculated one from the Materials Project"}, "values": {"refractive_index_at_long_wavelengths": 1.84, "electronic_permittivity": 3.38, "refractive_index_at_589_nm": 1.88, "refractive_index_at_589_nm_by_polarisation": {"along a": 1.87, "along b": 1.88, "along c": 1.89}, "birefringence_at_long_wavelengths": 0.016, "birefringence_at_589_nm": 0.017, "abbe_number": 30, "onset_of_direct_absorption_at_1_per_μm_eV": 5.22, "onset_above_band_gap_eV": 0.13, "onset_of_direct_absorption_at_10_per_μm_eV": 5.33, "direct_absorption_at_589_nm_per_μm": 0, "efficiency_of_an_ideal_solar_cell_0.5_μm_thick_by_direct_absorption_percent": 0.0}, "ground_state": {"method": "r²SCAN+rVV10", "program": "our DFT code", "energy_above_hull_meV_per_atom": 0, "magnetic_order_without_4f_moments": "none"}, "notes_on_the_results": {"notes": ["Every transition is moved up by 0.74 eV, which makes the least direct gap 5.13 eV, as in HSE06. The band gap in HSE06 is 5.09 eV, and without phonons nothing is absorbed between the two.", "The transition across r²SCAN+rVV10's least direct gap, at the zone-boundary point k = (0, 0, 0.5), is weak: its Kane energy 2|p|²/m is 0.06 eV, as a mean over polarisations (0.14 along a, 0.00 along b and 0.04 along c). Several states lie at each end, and the Kane energy is summed over those at one end. The first transition at that point whose mean Kane energy is 1 eV or more lies 0.41 eV higher.", "The polarisations' onsets lie close together: their spread, from where one reaches 1 per μm to where all do, is 0.03 eV.", "Up to 12 eV, the mean ε₂, smoothed, has peaks of 5.2 at 7.1 eV and 4.0 at 8.7 eV."], "on_the_method": {"known_error": "We have no test with 4f electrons held in the core, and in our tests on 54 other crystals with direct gaps over 1.2 eV, it missed the refractive index measured below the gap by 3% on average."}}, "run_times": {"this_property": ["Our DFT code, HSE06 single point with band energies (32 atoms, 4 k-points, bands at 6 k-points): 4.3 min on 32 vCPUs (AMD EPYC).", "Our DFT code, r²SCAN+rVV10 single point with independent-particle optics, 2 runs (32 atoms, 24 k-points): 45 s (1 k-point for the optics, 103 empty bands) and 14 min (194 empty bands) on 16 vCPUs (AMD EPYC).", "Together these used 6.3 vCPU-hours."]}}